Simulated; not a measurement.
{"material": "amorphous Al₅₁Hf₄₉ oxide", "nominal_atomic_percent": {"Al": 18.58, "Hf": 17.85, "O": 63.57}, "how_its_cells_were_made": "The learned potential PET-MAD-S 1.6 cooled 6 melts of about 97 atoms (starting temperature 3900 to 4400 K) at 86 to 97 K/ps, with its pressure corrected to DFT's, to 45% of their starting temperature, and then to 300 K in a few ps. VASP, in r²SCAN+rVV10 without spin, then relaxed each glass's atoms and volume at 0 K. Springs kept the hot anions from pairing. So fast a quench leaves more disorder than a real glass has, and the composition may really crystallise or unmix.", "cell": "Number 1 of 6. One cell's values scatter about the glass's.", "atoms_in_the_cell": {"Al": 18, "Hf": 18, "O": 63}, "structure": {"method": "A learned potential's quench, last relaxed in r²SCAN+rVV10 by our DFT code.", "cubic_cell_side_angstrom": 10.507, "positions_angstrom": {"Al": [[9.63, 7.12, 1.77], [8.21, 8.04, 4.59], [3.53, 2.07, 8.81], [3.1, 9.69, 9.47], [1.03, 3.82, 8.26], [7.37, 3.78, 6.3], [4.32, 4.85, 1.21], [1.52, 5.75, 10.47], [9.36, 2.55, 7.53], [4.13, 4.26, 7.37], [1.89, 2.43, 1.07], [7.34, 4.75, 1.86], [2.74, 6.06, 6.23], [4.93, 9.53, 1.7], [4.11, 6.78, 9.13], [6.17, 7.28, 2.39], [0.05, 8.51, 9.88], [1.76, 5.22, 2.69]], "Hf": [[9.5, 9.59, 7.16], [1.68, 8.29, 4.88], [8.86, 2.02, 2.03], [9.9, 6.18, 7.28], [0.23, 1.0, 9.67], [9.94, 9.87, 3.15], [5.24, 1.94, 2.28], [7.18, 0.96, 5.13], [7.31, 6.75, 10.25], [7.46, 10.19, 0.03], [2.87, 0.8, 4.02], [6.66, 2.9, 9.64], [4.85, 4.11, 4.48], [6.84, 6.56, 7.11], [5.78, 9.89, 7.82], [4.87, 8.76, 4.8], [0.15, 2.88, 4.89], [2.08, 8.21, 1.66]], "O": [[0.86, 4.24, 3.78], [10.21, 0.97, 7.56], [5.69, 0.47, 0.96], [7.72, 10.44, 6.92], [5.79, 6.28, 8.9], [4.96, 3.1, 8.44], [5.72, 5.96, 1.3], [6.6, 7.49, 4.11], [1.59, 7.56, 10.26], [1.95, 4.18, 1.0], [3.3, 4.49, 5.73], [0.75, 5.42, 8.88], [3.43, 9.44, 0.72], [10.32, 8.01, 8.14], [6.98, 8.71, 9.1], [8.66, 10.36, 1.73], [8.02, 1.83, 0.21], [8.57, 7.73, 6.3], [8.26, 5.3, 6.1], [8.29, 6.21, 8.51], [6.46, 8.56, 1.14], [3.42, 5.93, 0.05], [5.51, 0.04, 5.79], [1.08, 6.64, 6.08], [9.18, 7.49, 0.07], [7.76, 3.25, 7.98], [5.73, 4.94, 6.47], [3.4, 5.85, 7.83], [9.57, 7.79, 3.47], [2.62, 3.27, 7.89], [4.24, 2.33, 4.09], [8.72, 3.87, 2.48], [6.23, 2.8, 5.44], [1.62, 9.69, 3.21], [8.7, 2.45, 5.8], [9.98, 1.36, 3.65], [7.09, 1.56, 3.13], [0.19, 8.82, 1.4], [0.02, 3.92, 6.79], [2.24, 1.79, 9.97], [1.36, 9.87, 9.37], [3.95, 0.41, 8.47], [5.8, 8.17, 6.56], [1.69, 1.8, 5.21], [4.96, 3.23, 0.62], [0.58, 6.09, 1.52], [2.99, 1.61, 2.12], [4.74, 10.45, 3.27], [0.25, 1.72, 1.1], [7.42, 4.57, 0.06], [9.36, 10.0, 9.57], [1.93, 7.02, 3.3], [6.51, 0.84, 9.05], [8.16, 9.79, 4.35], [7.92, 6.46, 1.95], [0.1, 9.42, 5.46], [4.13, 8.47, 8.77], [3.58, 4.9, 2.86], [6.05, 3.97, 2.86], [4.52, 8.06, 2.74], [3.54, 7.31, 5.36], [3.07, 9.7, 5.29], [10.31, 2.89, 9.07]]}}, "density": {"method": "The volume that VASP's r²SCAN+rVV10 gave after the learned potential's quench.", "known_error": "It was 4% from the measured density (root mean square) in 45 oxide glasses and dense films.", "g_per_cm3": 6.74}, "thermal_conductivity": {"method": "Calculated by the harmonic theory of Allen and Feldman, in r²SCAN+rVV10 without spin, by our plane-wave PAW DFT code. That relaxed the cell's atoms again at its volume, to 0.003 eV/Å, and found its force constants by perturbation theory, at 500 eV and Γ. They were interpolated to 4×4×4 wavevectors, with the long-ranged forces of the Born charges. A mode's diffusivity sums its couplings to the others by the heat flux, and we gave that sum's delta function a Gaussian's standard deviation of 1.3 meV, which is four spacings of the lower half of the modes. The modes have Bose–Einstein statistics, and the structure is frozen at every temperature. Anharmonicity, the long free paths of sound waves, any electrons' heat and a film's interfaces are left out.", "known_error": "It usually reads low, and it failed its check on films. For about 55 bulk oxide glasses at room temperature, it gave a median 0.8 of the measured value, and 0.65 to 1.1 for eight in ten. About a quarter of those were measured as diffusivities, which we multiplied by our own heat capacities. For 19 oxide and nitride films the median was 0.8 too, but that range was 0.5 to 1.6, and it predicted the changes between one laboratory's films no better than assuming none. In–Zn and In–Ga–Zn oxides read 0.45 to 0.75, and no oxide of Hf or Zr could be checked. Other temperatures are nearly unchecked, and the cold values can be much lower still, as Si₃N₄'s was at 100 K.", "at_300_k_w_per_m_k": 0.874, "along_x_y_and_z_at_300_k_w_per_m_k": [0.855, 0.936, 0.832], "by_temperature_w_per_m_k": {"100 K": 0.37, "150 K": 0.546, "200 K": 0.687, "250 K": 0.795, "300 K": 0.874, "400 K": 0.978, "500 K": 1.04, "600 K": 1.07}}, "dielectric_response": {"method": "Perturbation theory in r²SCAN+rVV10 by our DFT code, on a shifted 2×2×2 mesh, with the ions' part from the harmonic modes at Γ. One soft mode can dominate that part in a cell.", "known_error": "These weren't themselves checked against measurements. In 356 oxide cells both constants were a median 2% above those of a method in VASP, whose static constant erred by about 25% against measured oxides. That one was 1.6 to 1.8 times too high for five of nine films with much La or Zr, and only 0.4 to 0.6 of the four highest measured constants, those of Nb₂O₅, SrTa₂O₆, LaLuO₃ and a bismuth borate.", "electronic_dielectric_constant": 3.63, "static_dielectric_constant": 13.4, "mean_born_charges_e": {"Al": 2.89, "Hf": 4.74, "O": -2.18}}, "run_times": ["r²SCAN+rVV10 relaxation, perturbation theory with a field and Allen–Feldman sums in our DFT code (99 atoms): 569 s on 16 vCPUs (AMD EPYC)."]}